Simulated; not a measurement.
{"formula": "LuTaO4", "space_group": "P2/c", "property": "point defect", "of": {"defect": "Pr on Lu's site"}, "method": {"name": "r²SCAN supercell at one k-point, searched from several starting structures in PBEsol, corrected for its size, and set against HSE06's band edges, with the 4f electrons of Pr held in the core, as many as Pr³⁺ has", "program": "VASP 6.6.1, with our DFT code for the band edges and the permittivity, and pydefect 0.10.1 for the correction", "known_error": "This sort of defect wasn't checked systematically, but donors' levels deeper than 0.1 eV were 0.4 eV from measured ones on average, and anion vacancies' 0.6 eV; any level at which the 4f shell of Pr gains or loses an electron is missing, and so is any charge that needs one; formation energies were 0.5 eV off for Schottky and Frenkel pairs, nearly all in halides, and a like calculation of neutral oxygen vacancies was 0.8 eV off."}, "notes": ["Charges from +2 to −2 were calculated, in a supercell of 96 atoms whose images lie 10.9 Å apart. There, at one mean-value k-point, away from Γ, VASP relaxed 15 defect structures with PBEsol, and then, with r²SCAN, the best at each charge that the defect held. A relaxation stops, often at its first step in the second functional, once it is predicted to gain under 4 meV more in the first or 8 meV in the second, and that gain is counted. One that runs out of steps may have up to 50 meV left. The size correction (after Kumagai and Oba) uses a static permittivity of 14 to 26 by axis.", "The 4f electrons of Pr are held in the core, so any band edge, level or trapping that they would bring is left out.", "O₂ is taken as no richer than at 1000 K and 1 bar, and all else is at 0 K.", "An electron that might trap itself beside it wasn't sought. Only the nearest neighbours are listed, so longer bonds may be left out. In such a compound of Ta, HSE06's gap may be too wide as well as too narrow, and the levels' depths err with it. The edges' error also passes into the formation energies of charged states, and of those with a shallow or localised carrier.", "The remaining notes are on the crystal's structure and ground state.", "In a wide-gap oxide of Ti, V, Nb, Ta, Mo or W, the gap in r²SCAN is typically 0 to 15% below the measured edge of absorption, by our tests.", "With spin–orbit coupling a gap in r²SCAN is usually too narrow, so it needn't be nearer the real one than the gap without."], "caution": "Some of these results are doubtful; see the notes after them.", "structure": {"cell": {"a": 5.054, "b": 5.426, "c": 5.232, "beta": 96.04}, "sites": [["Lu", "2e", 0, 0.231, 0.25], ["Ta", "2f", 0.5, 0.6968, 0.25], ["O", "4g", 0.2476, 0.0832, 0.595], ["O", "4g", 0.2669, 0.4328, -0.001]], "relaxed_in": "r²SCAN", "starting_structure": "a calculated one from the Materials Project"}, "values": {"host_band_gap_eV": 5.75, "stable_charges": [0], "transition_levels": [], "formation_energy_with_fermi_level_at_valence_band_top_eV": {"0": 0.27}, "formation_energy_with_fermi_level_in_mid_gap_eV": 0.27, "growth_for_these_energies": {"favours_the_defect": "most", "chemical_potentials_from_elements_at_0_K_eV": {"Pr": -8.22, "Lu": -8.53}, "in_equilibrium_with": ["solid PrTaO₄ (structure by analogy)"]}}, "ground_state": {"method": "r²SCAN", "program": "our DFT code", "energy_above_hull_meV_per_atom": 0, "magnetic_order": "none"}, "notes_on_the_results": {"notes": ["Aligned by the mean electrostatic potential, HSE06's valence-band top lies 0.74 eV below r²SCAN's, and its conduction-band bottom 0.40 eV above r²SCAN's, whose gap is 4.61 eV with the supercell's settings. These values leave out spin–orbit coupling, which narrows the ground state's gap by 0.10 eV. Unless it is said below, a deep level stays put while those edges move, so its depth changes by that edge's shift.", "At a charge of 0, it has 8 O at 2.36 to 2.54 Å, where Lu had 8 O at 2.23 to 2.54 Å. At a charge of +1 the defect has the localised hole. It is shared by two O, which close from 2.44 to 2.16 Å and hold 46% and 34% of its orbital.", "The following capture's numbers are only for information, and aren't settled, since the energy of one of its two charges isn't. At a charge of +1 the defect can capture an electron from the conduction-band bottom, which frees 5.18 eV. The atoms then move, by 3.6 amu^½ Å in mass-weighted distance, and give 1.34 eV to phonons, so the emission peaks at 3.84 eV. Of that relaxation, 0.29 eV is the correction for the cell's size, mostly for the ions' polarisation beyond it. The motion and its forces are only those within the cell. By the forces that set off that motion, the phonons' mean energy is 60 meV, and so the Huang–Rhys factor is 22. That makes the band 0.67 eV wide at half its height in the cold, and 0.74 eV at 300 K. The two states' parabolas cross 2.7 eV up, which is the classical barrier to capture without light. Any error in HSE06's gap passes into these energies.", "A hole traps itself beside it by 0.57 eV, and in the perfect crystal by 0.47 eV, so the defect hardly binds it, and the energy and levels at a charge of +1 aren't counted.", "These numbers aren't settled, and are only for information. With the Fermi level at the valence-band top, the formation energy came out at 1.10 eV at a charge of +2 and −0.31 eV at +1. A localised carrier's energy is from an orbital of the distorted cell without it, and moves with its band edge from r²SCAN to HSE06. Counted from the valence-band top, the runs put the level (+1/0) at 0.57 eV."]}, "run_times": {"this_property": ["Our DFT code, r²SCAN single point (12 atoms, 72 k-points): 11 s on 4 vCPUs (Intel Xeon).", "Our DFT code, HSE06 single point with band energies (12 atoms, 40 k-points, bands at 5 k-points): 46 s on 16 vCPUs (AMD EPYC).", "Our DFT code, r²SCAN single point with band energies (12 atoms, 126 k-points, bands at 4 k-points): 14 s on 4 vCPUs (Intel Xeon Platinum 8259CL).", "Our DFT code, r²SCAN DFPT Γ-point phonons, permittivity and Born charges with their ground state (12 atoms, 72 k-points, further k-points of its own for the field's response): 4 s on one H100 GPU.", "pydefect, finite-size charge corrections, 20 runs: 2 to 9 s each on 4 vCPUs, summing to 61 s.", "Its runs, timed or not, include those on the perfect crystal, and any on an element, but not those behind its hull of competing phases."]}}